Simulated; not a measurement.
{"formula": "ScTiGa", "space_group": "P4/nmm", "property": "magnetic ordering temperature, exchange couplings and magnons", "method": {"name": "r²SCAN linear response, with a classical Monte Carlo", "program": "The DFT code and UppASD 6.0.2"}, "notes": ["The spins are turned slightly, with all the electrons free to relax, and the energy is mapped on E = −Σ J e·e over pairs of unit vectors, so a positive J favours parallel spins.", "The Curie–Weiss temperature is much rougher than an ordering temperature, and can have the wrong sign where couplings compete.", "A coupling's neighbours are the number of such pairs that an atom of its first site has, on average.", "The remaining notes are on the crystal's structure and ground state.", "r²SCAN can give a metal moments that are too large, or that the real one lacks, and can choose the wrong order."], "caution": "Some of these results are doubtful; see the notes after them.", "values": {"curie_temperature_K": 90, "mean_field_temperature_K": 247, "curie_weiss_temperature_K": 247, "model_keeps_the_order": true, "magnon_bandwidth_meV": 379, "mean_spins_with_what_they_induce_μB": {"Ti": 0.84}, "chief_couplings": [{"pair": "Ti–Ti", "distance_Å": 2.77, "neighbours": 4, "J_meV": 23.4}, {"pair": "Ti–Ti", "distance_Å": 3.92, "neighbours": 4, "J_meV": -7.1}, {"pair": "Ti–Ti", "distance_Å": 5.54, "neighbours": 4, "J_meV": 3.9}, {"pair": "Ti–Ti", "distance_Å": 6.19, "neighbours": 8, "J_meV": -2.7}, {"pair": "Ti–Ti", "distance_Å": 7.97, "neighbours": 8, "J_meV": 0.48}]}, "structure": {"origin_choice": 2, "cell": {"a": 3.916, "c": 7.47}, "sites": [["Sc", "2c", 0.25, 0.25, 0.3463], ["Ti", "2a", 0.75, 0.25, 0], ["Ga", "2c", 0.25, 0.25, 0.7394]], "relaxed_in": "r²SCAN", "starting_structure": "a calculated one from the Alexandria database"}, "ground_state": {"method": "r²SCAN", "program": "dft", "energy_above_hull_meV_per_atom": 10, "magnetic_order": "ferromagnetic"}, "notes_on_the_results": {"notes": ["In this calculation it is a metal.", "All of one atom's couplings add up to: Ti +63.9 meV. The model fades them out between 12 and 24 Å, and each sum is of the faded ones, though the chief couplings are given whole.", "In the model this order is stable against every small turn, so no spiral, canting or other order lies lower.", "Moments this small change their size as they turn, which the model leaves out, so the temperatures may be wrong by a factor of two or more. Couplings that oppose this order cancel 52% of those that favour it. The Monte Carlo's figure is sensitive to errors in that share.", "The magnons are from linear spin-wave theory without anisotropy, and the stiffness D of ħω = Dq² is 76 meV Å², the geometric mean of three principal values that run from 38 to 300. That is an exchange stiffness A of 0.45 pJ/m. But the long waves depend too much on distant couplings for that to be given as a value. The higher magnons would be broadened by the electrons' spin flips. The model holds these small moments at a fixed size, so its magnons may be far off.", "The response is on a k-mesh of 1,183 points, with a smearing of 0.1 eV.", "A metal's distant couplings converge slowly. In our test on 142 metals of up to 16 atoms, by the force theorem, a k-mesh 1.5 times as fine, with the couplings faded out by 36 Å, changed the mean-field temperature by a median 1%. It changed those stiffnesses and magnon speeds that we would give as values by a median 3%, and one in ten by over 14%, and it reversed the order's stability against small turns in 9 of the metals."]}, "run_times": {"this_property": ["r²SCAN single point (6 atoms, 128 k-points, spin-polarised, light settings): 8 s on 4 vCPUs (AMD EPYC).", "r²SCAN single point with exchange couplings (6 atoms, 1,183 k-points, spin-polarised): 3.9 min on 8 vCPUs (Intel Xeon).", "UppASD, classical Heisenberg Monte Carlo temperature scan with the model's ground state and spin waves (2 spins and 1,014 couplings per cell, supercells of some thousands of spins): 7.2 min on 2 vCPUs (AMD EPYC).", "Together these used 46 vCPU-minutes."]}}